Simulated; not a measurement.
{"formula": "Ca2YTaO6", "space_group": "P2_1/c", "property": "elastic stiffness", "method": {"name": "r²SCAN, from the stresses under strains of about 1% with the atoms relaxed, at 0 K", "program": "dft", "known_error": "In our tests of r²SCAN on semiconductors and insulators without moments, the bulk modulus was typically 6% from the measured one (167 crystals), and the shear modulus 4%, mostly too high (57)."}, "notes": ["The constants are the independent ones, in Voigt's notation, with x along a and y in the plane of a and b.", "The first three moduli are a polycrystal's, as Hill's means of Reuss's and Voigt's bounds, and they give the sound speeds and the Debye temperature. The hydrostatic bulk modulus is a single crystal's, in the limit of zero pressure. The minimum conductivity is Cahill's estimate of what vibrations alone would carry in the same solid fully disordered, at high temperature, and isn't the crystal's.", "An elastically stable crystal can still have unstable vibrations.", "The values leave out spin–orbit coupling.", "The remaining notes are on the crystal's structure and ground state.", "In a wide-gap oxide of Ti, V, Nb, Ta, Mo or W, the gap in r²SCAN is typically 0 to 15% below the measured edge of absorption, by our tests."], "values": {"bulk_modulus_GPa": 153, "shear_modulus_GPa": 83.3, "young_modulus_GPa": 212, "poisson_ratio": 0.27, "elastically_stable": true, "elastic_constants_GPa": {"C11": 249, "C12": 117, "C13": 85.5, "C22": 290, "C23": 84.5, "C33": 271, "C44": 84.5, "C55": 72.9, "C66": 91.1, "C15": 0.3, "C25": 13.9, "C35": -17.0, "C46": 6.8}, "density_g_per_cm3": 5.67, "hydrostatic_bulk_modulus_GPa": 153, "bulk_modulus_bounds_GPa": [153, 154], "shear_modulus_bounds_GPa": [82.0, 84.6], "universal_anisotropy_index": 0.16, "bulk_over_shear_modulus": 1.84, "young_moduli_along_x_y_z_GPa": [192, 223, 227], "linear_compressibilities_along_x_y_z_per_TPa": [2.35, 1.79, 2.41], "longitudinal_sound_speed_km_per_s": 6.83, "transverse_sound_speed_km_per_s": 3.83, "mean_sound_speed_km_per_s": 4.27, "debye_temperature_K": 539, "minimum_lattice_thermal_conductivity_W_per_m_K": 1.5}, "structure": {"cell": {"a": 5.585, "b": 5.814, "c": 9.792, "beta": 124.7}, "sites": [["Ca", "4e", 0.2613, 0.0537, 0.7465], ["Y", "2a", 0, 0, 0], ["Ta", "2d", 0.5, 0, 0.5], ["O", "4e", 0.1539, 0.0486, 0.2668], ["O", "4e", 0.2651, 0.6835, 0.0544], ["O", "4e", 0.3876, 0.215, 0.0659]], "relaxed_in": "r²SCAN", "starting_structure": "a calculated one from the Alexandria database"}, "ground_state": {"method": "r²SCAN", "program": "dft", "energy_above_hull_meV_per_atom": 2, "magnetic_order": "none"}, "run_times": {"this_property": ["r²SCAN relaxation in a fixed cell for the elastic constants, 9 runs (20 atoms, 72 k-points): from 12 s (2 steps) to 25 s (5 steps) on 16 vCPUs (AMD EPYC), summing to 2.5 min."]}}